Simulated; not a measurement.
{"formula": "Rb2CdCl2F2", "space_group": "I4/mmm", "property": "band gap", "method": {"name": "HSE06, without phonons or spin–orbit coupling, but for the values that name the coupling", "program": "dft"}, "notes": ["Coordinates of k are in the reciprocal axes of the conventional cell."], "values": {"band_gap_eV": 5.4, "gap_type": "indirect", "valence_top_at": "zone-boundary point k = (0.5, 0.5, 0)", "conduction_bottom_at": "Γ", "least_direct_gap_eV": 5.62, "least_direct_gap_at": "Γ", "band_gap_with_spin_orbit_eV": 5.39}, "structure": {"cell": {"a": 4.553, "c": 15.599}, "sites": [["Rb", "4e", 0, 0, 0.3742], ["Cd", "2a", 0, 0, 0], ["Cl", "4e", 0, 0, 0.1636], ["F", "4c", 0, 0.5, 0]], "relaxed_in": "r²SCAN+rVV10", "starting_structure": "a calculated one, made by putting other elements into a structure from the Materials Project or the Crystallography Open Database and relaxing it with the learned potential PET-OMat"}, "ground_state": {"method": "r²SCAN+rVV10", "program": "dft", "energy_above_hull_meV_per_atom": 0, "band_gap_eV": 4.46, "magnetic_order": "none"}, "notes_on_the_results": {"notes": ["The gap with spin–orbit coupling is HSE06's, less the 0.01 eV that the coupling takes from the gap in r²SCAN on this structure."], "on_the_method": {"known_error": "In our tests on ten ionic halides to which it gave 4 to 6 eV, HSE06 was 1.1 to 2.6 eV narrower than the measured band gap."}}, "run_times": {"this_property": ["HSE06 single point with band energies (7 atoms, 32 k-points, bands at 2 k-points): 8 s on 16 vCPUs (AMD EPYC).", "r²SCAN single point, 2 runs (7 atoms): 4 s (75 k-points) and 6 s (243 k-points) on 4 vCPUs (AMD EPYC).", "r²SCAN single point with band energies, 2 runs (7 atoms, 75 k-points): 5 s (bands at 7 k-points) and 7 s (bands at 55 k-points) on 4 vCPUs (AMD EPYC).", "r²SCAN+SOC single point with band energies (7 atoms, 75 k-points, with a search for the band edges over many further k-points): 7 s on 16 vCPUs (AMD EPYC).", "Together these used 5.5 vCPU-minutes.", "Of these, the runs added for a study of the band edges with spin–orbit coupling (methods run: r²SCAN, r²SCAN+SOC) used 3.3 vCPU-minutes.", "A calculation may also rest on runs that weren't added for it."]}}